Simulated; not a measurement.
{"formula": "ThH2I2", "space_group": "R-3m", "property": "spin–orbit splittings at the band edges", "method": {"name": "r²SCAN with spin–orbit coupling", "program": "dft", "known_error": "In our tests on 11 semiconductors with no atom heavier than tellurium, r²SCAN's split-off energies were typically 5% under the measured ones (in Carrier and Wei, arXiv:cond-mat/0403409), while its gaps are usually too narrow, and its spin splittings have had only one test against measurement (Sakano et al., arXiv:1205.3005)."}, "notes": ["The bands, and so the gap, were made self-consistent with spin–orbit coupling, with no atom moved.", "The crystal has an inversion, which with time reversal keeps every level twofold, so no band's spins are split.", "Coordinates of k are in the reciprocal axes of the conventional cell.", "The remaining notes are on the crystal's structure and ground state.", "The gap in r²SCAN+rVV10 is typically 20 to 30% too narrow, by our tests.", "With spin–orbit coupling a gap in r²SCAN+rVV10 is usually too narrow, so it needn't be nearer the real one than the gap without."], "structure": {"cell": {"a": 3.957, "c": 26.714}, "sites": [["Th", "3a", 0, 0, 0], ["H", "6c", 0, 0, 0.3179], ["I", "6c", 0, 0, 0.4235]], "relaxed_in": "r²SCAN+rVV10", "starting_structure": "a calculated one from the Alexandria database"}, "values": {"r²SCAN_gap_without_the_coupling_eV": 2.71, "r²SCAN_gap_with_the_coupling_eV": 2.29, "valence_top_at": "zone-boundary point k = (0, 0, 1.5)", "conduction_bottom_at": "zone-boundary point k = (0, 0, 1.5)", "valence_spin_splitting_meV": 0, "valence_spin_splitting_coefficient_α_eV_Å": 0, "conduction_spin_splitting_meV": 0, "conduction_spin_splitting_coefficient_α_eV_Å": 0}, "ground_state": {"method": "r²SCAN+rVV10", "program": "dft", "energy_above_hull_meV_per_atom": 14, "magnetic_order": "none"}, "notes_on_the_results": {"notes": ["Without the coupling, neither edge is a threefold level that lies clear of the other bands, so no split-off energy is given.", "The remaining notes are on the crystal's structure and ground state.", "The crystal lies 14 meV per atom above another structure of this formula, one from our own calculations in space group P-3m1."]}, "run_times": {"this_property": ["r²SCAN single point, 2 runs (5 atoms): 6 s (100 k-points) and 9 s (392 k-points) on 4 vCPUs (AMD EPYC).", "r²SCAN single point with band energies, 2 runs (5 atoms, 100 k-points): 7 s (bands at 60 k-points) and 7 s (bands at 7 k-points) on 4 vCPUs (AMD EPYC).", "r²SCAN+SOC single point with band energies (5 atoms, 100 k-points, with a search for the band edges over many further k-points): 6 s on 16 vCPUs (AMD EPYC).", "Together these used 3.5 vCPU-minutes."]}}